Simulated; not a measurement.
{"formula": "YbCoIn5", "space_group": "P4/mmm", "property": "electric field gradients and quadrupole couplings", "method": {"name": "r²SCAN", "program": "dft", "known_error": "In our tests on 74 crystals, none a known magnet or with a U, 83 quadrupole couplings lay typically 10% from the measured ones, but small ones can be far off, and in four salts with nearly degenerate d orbitals Fe's Mössbauer splittings were mostly 1.6 to 3 times too large."}, "notes": ["The gradients are for atoms at rest. Vzz is the tensor's principal value of largest size. A coupling is the size of eQVzz/h, for the isotope's tabulated quadrupole moment Q (Stone, IAEA, INDC(NDS)-0833, 2021). A site's number counts its element's sites in the structure's order.", "Spin–orbit coupling is left out, which can move the gradients at and beside Yb and In. In our tests it moved some heavy elements' by next to nothing, and Bi's in Bi₂Se₃ by over half.", "The gradients are those of the magnetic state, whose order, uneven filling of the orbitals or slight distortion can give a site a gradient or an asymmetry that the structure's symmetry forbids. Where it makes a site's atoms differ, the largest is given. An NQR line leaves out the hyperfine field of that order, which would split it.", "The remaining notes are on the crystal's structure and ground state.", "r²SCAN binds trivalent Yb too weakly, by about 0.6 eV for each Yb atom beyond its usual error, and divalent YbCl₂ by 0.4, in our tests against measurement. It also puts Yb's filled 4f levels too high, which narrows the gap of a compound of divalent Yb or closes it."], "caution": "Some of these results are doubtful; see the notes after them.", "structure": {"cell": {"a": 4.561, "c": 7.413}, "sites": [["Yb", "1a", 0, 0, 0], ["Co", "1b", 0, 0, 0.5], ["In", "1c", 0.5, 0.5, 0], ["In", "4i", 0, 0.5, 0.3044]], "relaxed_in": "r²SCAN", "starting_structure": "a measured one from the Crystallography Open Database"}, "values": {"sites": {"Yb": {"Vzz_1e21_V_per_m2": null}, "Co": {"Vzz_1e21_V_per_m2": 0.58, "asymmetry": 0.0, "isotope": "59Co", "quadrupole_coupling_size_MHz": 5.86, "highest_NQR_line_MHz": 1.26}, "In1": {"Vzz_1e21_V_per_m2": 8.69, "asymmetry": 0.0, "Vzz_axis": "along c", "isotope": "115In", "quadrupole_coupling_size_MHz": 162, "highest_NQR_line_MHz": 27.0}, "In2": {"Vzz_1e21_V_per_m2": 17.7, "asymmetry": 0.48, "Vzz_axis": "at right angles to c", "isotope": "115In", "quadrupole_coupling_size_MHz": 331, "highest_NQR_line_MHz": 54.1}}}, "ground_state": {"method": "r²SCAN", "program": "dft", "energy_above_hull_meV_per_atom": 0, "magnetic_order": "antiferromagnetic"}, "notes_on_the_results": {"notes": ["In 10²¹ V/m², Vzz comes out as +0.38 (asymmetry 0.00) at Yb. That isn't given as a value, since the f shell may be partly filled, and this calculation can't be relied on for which of its orbitals are filled.", "By Löwdin's projections, In1's p orbital along the axis of Vzz holds 0.59 electrons, and the two across it 0.70 each on average; In2's p orbital along the axis of Vzz holds 0.51 electrons, and the two across it 0.75 each on average. These counts move charge from anions to cations, so they compare only between sites with like neighbours, and to about 0.03 electron. In our tests such counts followed large changes of a gradient, but not always those of about 10%.", "At Co, a coarser mesh of k-points may change the gradient by up to a quarter, or by 0.04 × 10²¹ V/m² where it is small.", "The remaining notes are on the crystal's structure and ground state.", "Only some starts reach its moments, and DFT often gives such a metal moments that the real one lacks, so this one's may not be real.", "Spin–orbit coupling takes the ground state's density of states at the Fermi level from 0.35 to 0.50 per eV per atom."]}, "run_times": {"this_property": ["r²SCAN single point with electric field gradients, 2 runs (14 atoms, spin-polarised): 39 s (288 k-points) and 42 s (588 k-points) on 16 vCPUs (AMD EPYC).", "r²SCAN single point (14 atoms, 288 k-points, spin-polarised): 33 s on 16 vCPUs (AMD EPYC).", "Together these used 30 vCPU-minutes."]}}